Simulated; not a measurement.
{"formula": "Ba2NiO4", "space_group": "I4/mmm", "property": "surface energy and work function", "of": {"face": "(1 1 0)", "termination": "half a plane of O, with Ba2NiO2 at 1.40 Å beneath it as cut"}, "method": {"name": "r²SCAN on a slab", "program": "dft", "known_error": "In our r²SCAN tests on four faces of Fe and Ni, work functions were 0.25 to 1.0 eV too low, and Fe's mean surface energy matched measurement; other magnets' are untested."}, "notes": ["The slab was started in the crystal's magnetic order, and no other was tried at the face.", "The surface stress is rough: in our test on one face of a metal, it went from 0.8 to 1.9 N/m with the mesh and the thickness.", "The moments are sizes, for each element's outermost atoms, however deep those lie. Each is within a sphere whose radius is about 0.4 of its atom's shortest bond, so a change in that bond at the face changes the value by that alone.", "The cut leaves half of one plane on each side, and a face that ends in a whole plane can have very different values.", "The cut breaks 22.0 Ba–O (2.70 to 2.80 Å) and 5.5 Ni–O (1.98 Å) bonds per nm², for the two new faces together.", "The slab's atoms weren't shaken in DFT, so any distortion that orders the orbitals at the face may have been missed. In our tests with a U on six faces whose ions have a choice of orbitals, shaking lowered two surface energies, by 12 and 23%.", "The slab is bare and stoichiometric. A learned potential (PET-OMat) chose its cut and starting positions, from which r²SCAN relaxed it. A reconstruction may have been missed, and no other thickness was tried.", "The remaining notes are on the crystal's structure and ground state.", "Without a U, r²SCAN can turn an insulating oxide or halide with moments into a metal.", "r²SCAN can give a metal moments that are too large, or that the real one lacks, and can choose the wrong order."], "caution": "Some of these results are doubtful; see the notes after them.", "values": {"surface_energy_J_per_m2": 0.66, "work_function_eV": null, "tensile_surface_stress_averaged_over_directions_N_per_m": 0.7, "outer_atoms_move_out_from_slab_middle_A": {"O": -0.26}, "moment_within_spheres_of_topmost_atoms_μB": {"Ni": 0.83}, "their_moment_within_spheres_in_the_crystal_μB": {"Ni": 0.7}}, "structure": {"cell": {"a": 3.955, "c": 13.028}, "sites": [["Ba", "4e", 0, 0, 0.3587], ["Ni", "2a", 0, 0, 0], ["O", "4c", 0, 0.5, 0], ["O", "4e", 0, 0, 0.145]], "relaxed_in": "r²SCAN", "starting_structure": "a calculated one from the Alexandria database", "slab": {"atoms": 28, "thickness_A": 11.2, "surface_cell": {"a": 5.59, "b": 7.09, "gamma": 113.2}}}, "ground_state": {"method": "r²SCAN", "program": "dft", "energy_above_hull_meV_per_atom": 100, "magnetic_order": "ferromagnetic", "kind_of_order_is_decided_in_this_method": false}, "notes_on_the_results": {"notes": ["Those differ slightly, which adds to the error of any difference between the runs, and can by itself fail a check.", "The crystal has next to no gap, but the slab has one of 0.22 eV, and its Fermi level is taken at the middle of that. So its levels are unreliable, and aren't given as values.", "In r²SCAN+U (U = 2.4 eV on Ni) the crystal is a metal. Here it's relaxed and cut without the U, which our slabs keep only for closed shells, or for magnets with a clear gap. The slab's d or f electrons may still have settled in other orbitals than the crystal's, which isn't checked directly.", "The remaining notes are on the crystal's structure and ground state.", "Learned potentials relaxed some other structures of this formula and put them higher, and DFT didn't calculate them, so one may still be lower.", "The magnetic order is undecided, since the lowest states are too close to rank with confidence."]}, "run_times": {"this_property": ["The learned potential PET-OMat, first guess at the structure, which DFT may not use (7 atoms): 12 s on 4 vCPUs (AMD EPYC).", "The learned potential PET-OMat, screening and relaxations of candidate slabs, 3 runs (at most 96 atoms): from 46 s (1 face) to 2.2 min (13 faces) on 16 vCPUs, summing to 3.9 min.", "r²SCAN relaxation in a fixed cell (14 atoms, 100 k-points, spin-polarised, cell with vacuum, 4 steps): 79 s on 4 vCPUs (Intel Xeon Platinum 8259CL).", "r²SCAN relaxation in a fixed cell, 2 runs (42 atoms, 30 k-points, spin-polarised, cell with vacuum): 3.4 min (7 steps) and 8.2 min (18 steps) on 16 vCPUs (AMD EPYC).", "r²SCAN single point, 3 runs (spin-polarised): from 28 s (14 atoms, 196 k-points, cell with vacuum) to 4.4 min (7 atoms, 2,400 k-points) on 4 vCPUs, summing to 7.3 min.", "r²SCAN single point, 4 runs (spin-polarised): from 76 s (14 atoms, 1,008 k-points) to 3.9 min (42 atoms, 56 k-points, cell with vacuum) on 16 vCPUs (AMD EPYC), summing to 11 min.", "r²SCAN relaxation in a fixed cell (28 atoms, 49 k-points, spin-polarised, cell with vacuum, 12 steps): 23 min on 16 vCPUs (AMD EPYC).", "r²SCAN single point with band energies (28 atoms, 100 k-points, bands at 26 k-points, spin-polarised, cell with vacuum): 2.4 min on 16 vCPUs (AMD EPYC).", "Together these used 14 vCPU-hours.", "These runs were for 4 cuts of its faces together."]}}